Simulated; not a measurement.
{"formula": "Ti3VN4", "space_group": "Cmmm", "property": "altermagnetism and spin splitting", "method": {"name": "r²SCAN", "program": "dft", "known_error": "Its classing of a given order agreed with a second analysis for all 137 antiferromagnets in our tests, so it is as sure as the calculated order and structure."}, "notes": ["The remaining notes are on the crystal's structure and ground state.", "r²SCAN can give a metal moments that are too large, or that the real one lacks, and can choose the wrong order."], "values": {"is_altermagnet": false, "largest_spin_moment_within_a_sphere_μB": 1.44}, "structure": {"cell": {"a": 5.97, "b": 8.435, "c": 2.982}, "sites": [["Ti", "2a", 0, 0, 0], ["Ti", "4f", 0.25, 0.25, 0.5], ["V", "2b", 0.5, 0, 0], ["N", "4h", 0.2469, 0, 0.5], ["N", "4i", 0, 0.2493, 0]], "relaxed_in": "r²SCAN", "starting_structure": "a calculated one from the Alexandria database"}, "ground_state": {"method": "r²SCAN", "program": "dft", "energy_above_hull_meV_per_atom": 10, "magnetic_order": "antiferromagnetic"}, "notes_on_the_results": {"notes": ["In the calculated order, spins are opposed in all of the V–V pairs at 2.98 Å. The real crystal's pattern can be another.", "It isn't an altermagnet, since a translation takes one spin's atoms to the other's, which makes the two spins' bands the same at every k-point. None of the orders that were searched is one."]}}